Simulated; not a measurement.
{"film": "amorphous Ga–Zn oxide (Ga:Zn = 1:1)", "defect": "one added H", "method": "Plane-wave PAW DFT in VASP 6.6.1, with the potentials In_d, Ga_d_GW, Zn, O and H, at 450 eV, in a periodic amorphous cell of about 72 metal atoms, made self-consistent at the one k-point (¼, ¼, ¼). Each run begins with a rough one in PBEsol, which in a charged cell gives a BRMIX warning, as it starts from neutral atoms. Every run is a single point at a structure that r²SCAN relaxed in our DFT code, in a cell that a learned potential had quenched. A defect's structure is a minimum from a search about one site. It needn't be the lowest there, nor its charge the stable one. The cell has one defect for about 100 O, and a uniform background cancels any charge. Its O are matched to the perfect film's by the least movement, which also names any vacant site, and a distance from the defect is from the nearest of that site and its H. r²SCAN and LAK are meta-GGAs, and HSE06 is a screened hybrid. A shift is a core electron's binding energy, as XPS sees it, less its element's mean in the perfect cell. An initial-state shift has no hole, and is that of the depth of r²SCAN's 1s level, for the metals too. A shift with the hole comes from the cost in total energy of taking an electron from one atom's O 1s, In 3d, Ga 2p or Zn 2p shell and out of the cell, while the valence electrons relax, without spin, and the atoms and the other core electrons are held. That cost less the 1s level's depth is set against its mean over eight O, or two atoms of that metal, drawn at random from the perfect cell, and the difference is added to the initial-state shift. A defect's cell is aligned with the perfect one on the levels of the half of the atoms that lie furthest from the defect. The atoms described are any hydroxyl's O, the nearest metal to any H on metal and, where electrons are trapped, the nearby metal or pair of metals whose spheres gain most s electrons in r²SCAN. Beside an H, those must also match the metals that hold the electrons in our DFT code. If that leaves no O or no metal, the most changed one is added, which is that within 4 Å whose 1s level the defect moves most, up or down. In, Ga and Zn count as bonded to O within 2.65, 2.35 and 2.5 Å, and to H within 2.45, 2.2 and 2.25, and H to O within 1.3.", "film's_making": "The film is modelled by 8 cubic, periodic and stoichiometric cells of 162 atoms, with no surface and no hydrogen of their own. A learned potential cooled each from a melt, at 10 K/ps from 1,900 to 700 K, at no pressure. r²SCAN relaxed the cells to zero pressure, though a cube keeps a shear stress of about 1 GPa, and aged them: it put a vacancy (neutral, and +2) or a proton at each O, or a hydride beside each metal atom, relaxed, undid that and relaxed again, and kept any form that was over 0.04 eV lower with no O–O or metal–metal bond. A wider search can still find lower ones. A sputtered or ALD film isn't made so, and its structure may differ.", "known_errors": "An initial-state shift can have the wrong sign beside a defect: in our first 450 or so defects, r²SCAN's hole added 0.4 to 1.0 eV at a hydroxyl, and took 0.3 to 1.0 eV from a metal with trapped electrons, 0.2 ± 0.1 from a hydride's metal and 0.1 ± 0.2 from an O beside a vacancy. Beside a charged defect that was alone, with no free carriers, the shifts would be roughly 0.2 eV higher for each positive charge and lower for each negative one, which can be 100% of them, and that isn't added. The few drawn atoms leave the zero of the shifts with a hole unsure by about 0.04 eV, or 8% of a shift of 0.5 eV. In five defects' cells, a cutoff of 600 eV or four k-points moved r²SCAN's shifts by at most 0.01 eV, or 2% of their mean size. Between gases, such shifts were within about 5% of those of PySCF with all electrons, though each metal had only two or three gases. No larger cell was tried, and no second code has repeated a film.", "lab_check": "Against hydroxyls' measured O 1s shifts in eight crystalline hydroxides and oxyhydroxides, r²SCAN's were 14% (0.16 eV) off on average, mostly too small, which passes our bar of 25%. LAK's and HSE06's were 12% off. In amorphous InGaZnO₄, ZnGa₂O₄ and ZnAl₂O₄, seven separations of O 1s from a metal's line, less the same in that metal's own oxide, were 92% (0.23 eV) off in r²SCAN, which misses that bar, though the sources themselves scatter by 0.1 to 0.3 eV. The shifts of metal–metal bonds in GaSe and InSe had the right sign and were 33% too small, but are too few for a test. No shift at a vacancy or a hydride was checked.", "series": "XPS shifts: added H atoms in amorphous Ga–Zn oxide (Ga:Zn = 1:1)", "cell": {"name": "cell 6, site 107", "atoms_with_no_defect": "Ga36 Zn36 O90", "side_Å": 12.66, "film's_density_g/cm³": 5.17}, "charge": "−1", "hydrogen_is": "a hydroxyl", "atoms_within_4_Å_of_the_defect_or_described_below,_by_their_numbers_in_this_cell,_xyz_in_Å": "H 162: 0.00 0.00 0.00; O 161: 0.31 0.95 -0.31; O 153: -0.36 -1.34 0.51; Ga 1: -1.19 1.49 -1.28; Zn 62: 1.79 -1.56 -0.21; Zn 42: -0.19 -0.91 2.41; Zn 53: 0.79 2.00 1.56; O 157: -1.58 -0.02 -2.34; Zn 49: 2.30 1.49 -0.92; O 81: -2.60 1.44 -0.13; O 87: 1.37 -1.56 -2.15; Ga 5: -0.35 -1.41 -2.63; Ga 10: -1.77 -2.47 0.05; O 131: 1.25 0.49 2.78; O 147: -1.92 0.12 2.45; O 77: 3.12 -0.09 -0.25; Ga 17: -2.33 1.76 1.67; O 110: -1.32 -2.72 -1.71; O 107: -0.93 2.90 1.68; O 75: 2.07 2.85 0.49; O 141: -0.86 2.79 -2.50; Zn 55: -3.88 0.01 -0.24; Ga 2: 1.99 -3.79 0.60", "about_this_form": ["Its H is bonded as at charge +1, and metals nearby trap the two further electrons. Except in Ga-rich films with no In, such forms nearly always lie over their site's form at +1 in HSE06, even with the Fermi level at the conduction edge."], "atoms": [{"line": "O 1s of atom 161", "is": "a hydroxyl's O", "neighbours_(and_how_many_O_each_metal_has)": "Ga at 1.86 Å (4 O), Zn at 2.16 Å (4 O), Zn at 2.20 Å (4 O); H at 1.046 Å", "from_the_defect_Å": 1.05, "in_the_perfect_film": "Ga at 1.83 Å (4 O), Zn at 2.07 Å (4 O), Zn at 2.09 Å (4 O), Zn at 2.09 Å (4 O)", "moved_from_there_Å": 0.26, "initial-state_shift_in_r²SCAN_eV": 0.73, "of_which_the_change_from_the_perfect_film_eV": 0.72, "shift_with_the_hole_eV": {"r²SCAN": 1.06, "LAK": 1.14, "HSE06": 1.07}}, {"line": "Ga 2p of atom 2", "is": "a metal with a share of the trapped electrons", "neighbours": "O at 1.93, 1.93 and 1.96 Å; nearest metal Zn at 2.38 Å", "from_the_defect_Å": 4.32, "in_the_perfect_film": "O at 1.82, 1.86, 1.89 and 1.90 Å; nearest metal Zn at 3.12 Å", "moved_from_there_Å": 0.33, "s_electrons_gained_in_r²SCAN": 0.16, "initial-state_shift_in_r²SCAN_eV": -0.11, "of_which_the_change_from_the_perfect_film_eV": -0.31, "shift_with_the_hole_eV": {"r²SCAN": -0.51, "LAK": -0.51, "HSE06": -0.57}}, {"line": "Zn 2p of atom 62", "is": "a metal with a share of the trapped electrons", "neighbours": "O at 1.98, 1.98 and 2.28 Å; nearest metal Ga at 2.38 Å", "from_the_defect_Å": 2.39, "in_the_perfect_film": "O at 1.92, 1.93, 1.94 and 2.07 Å; nearest metal Zn at 2.78 Å", "moved_from_there_Å": 0.74, "s_electrons_gained_in_r²SCAN": 0.08, "initial-state_shift_in_r²SCAN_eV": 0.51, "of_which_the_change_from_the_perfect_film_eV": 0.82, "shift_with_the_hole_eV": {"r²SCAN": -0.12, "LAK": -0.18, "HSE06": -0.23}}], "other_atoms_within_4_Å": {"columns": "the atom (and its neighbours), its distance from the defect in Å, its initial-state shift in r²SCAN, and the change in that from the perfect film, in eV", "rows": ["O 153 (GaZn2) 1.47 -0.35 -0.26", "Ga 1 (4 O) 2.29 0.30 0.31", "Zn 42 (4 O) 2.58 -0.15 -0.07", "Zn 53 (4 O) 2.66 0.26 0.23", "O 157 (Ga3) 2.82 0.54 0.06", "Zn 49 (4 O) 2.89 0.27 0.21", "O 81 (Ga2Zn) 2.97 0.02 0.23", "O 87 (GaZn2) 2.99 -0.44 -0.17", "Ga 5 (4 O) 3.00 -0.16 -0.05", "Ga 10 (4 O) 3.04 0.04 -0.39", "O 131 (GaZn3) 3.08 0.58 0.01", "O 147 (Ga2Zn) 3.11 -0.04 -0.12", "O 77 (GaZn2) 3.13 -0.26 0.10", "Ga 17 (4 O) 3.37 -0.30 0.04", "O 110 (Ga3) 3.47 -0.19 -0.33", "O 107 (Ga2Zn) 3.48 0.15 0.17", "O 75 (GaZn2) 3.56 -0.38 -0.02", "O 141 (GaZn3) 3.84 0.29 0.13", "Zn 55 (4 O) 3.89 -0.05 0.07"]}, "initial-state_shifts_in_r²SCAN_of_the_cell's_89_O_other_than_a_hydroxyl's": {"mean_change_from_the_perfect_film_of_the_11_within_4_Å_eV": -0.02, "greatest_eV": {"here": 1.03, "at_the_same_sites_in_the_perfect_film": 1.06}, "number_over_+0.8_eV": {"here": 1, "at_the_same_sites_in_the_perfect_film": 1}}, "rough_addition_to_the_shifts_beside_the_defect_if_it_were_alone,_with_no_background_or_free_carriers,_as_a_point_charge_in_the_film's_calculated_static_permittivity_eV": -0.25, "mean_seconds_for_one_hole_on_16_vCPUs,_with_the_last_two_starting_from_r²SCAN's_orbitals": {"the start in PBEsol": 235, "r²SCAN": 269, "LAK": 281, "HSE06": 2457}, "run_times": ["r²SCAN ground state, with core levels and field gradients, in VASP, 2 runs (162 to 163 atoms): 529 to 751 s each on 16 vCPUs (AMD EPYC).", "single points with a core hole in r²SCAN, then LAK, then HSE06, in VASP, 3 runs (163 atoms): 2,493 to 4,130 s each on 16 vCPUs (AMD EPYC, Intel Xeon).", "LAK ground state, with core levels and field gradients, in VASP (163 atoms): 598 s on 16 vCPUs (AMD EPYC).", "HSE06 ground state, with core levels and field gradients, in VASP (163 atoms): 3,955 s on 16 vCPUs (AMD EPYC)."]}